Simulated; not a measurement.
{"formula": "BaYCuSe3", "space_group": "Cmcm", "property": "point defect", "of": {"defect": "Ba vacancy"}, "method": {"name": "HSE06 supercell at one k-point, with the atoms held where r²SCAN+rVV10 left them after a search in PBEsol, and corrected for its size", "program": "VASP 6.6.1, with our DFT code for the band gap and the permittivities, and pydefect 0.10.1 for the correction", "known_error": "This sort of defect wasn't checked systematically, but donors' levels deeper than 0.1 eV were 0.3 eV from measured ones on average, and anion vacancies' 0.5 eV; it binds localised holes less deeply than our study in r²SCAN, by up to 2 eV in the widest gaps."}, "notes": ["Charges from +2 to −2 were calculated, in a supercell of 60 atoms whose images lie 10.6 Å apart. There, at one mean-value k-point, away from Γ, VASP relaxed 20 defect structures with PBEsol, and then, with r²SCAN+rVV10, the best at each charge that the defect held. A relaxation stops, often at its first step in the second functional, once it is predicted to gain under 4 meV more in the first or 8 meV in the second, and that gain is counted. One that runs out of steps may have up to 50 meV left. The size correction (after Kumagai and Oba) uses a static permittivity of 12.4 to 15.9 by axis.", "At a charge of 0 or above, the vacancy's holes can bond the anions around it in many ways. So further starting structures brought those anions together, or moved one towards the empty site. The most promising new structures, if any, were also relaxed in r²SCAN+rVV10, and count where it finds them clearly lower. A still lower one isn't ruled out.", "The remaining notes are on the crystal's structure and ground state.", "r²SCAN+rVV10 puts Cu's and Ag's filled d levels too high, so such a compound's gap is typically 0.6 to 1.1 eV too narrow, and can close."], "caution": "Some of these results are doubtful; see the notes after them.", "structure": {"cell": {"a": 4.148, "b": 13.908, "c": 10.591}, "sites": [["Ba", "4c", 0, 0.2538, 0.25], ["Y", "4a", 0, 0, 0], ["Cu", "4c", 0, 0.533, 0.25], ["Se", "4c", 0, 0.9321, 0.25], ["Se", "8f", 0, 0.3648, 0.5616]], "relaxed_in": "r²SCAN+rVV10", "starting_structure": "a calculated one from the Materials Project"}, "values": {"host_band_gap_eV": 1.78, "stable_charges": null, "transition_levels": [{"charges": "0/-1", "above_valence_band_eV": null, "below_conduction_band_eV": null}, {"charges": "-1/-2", "above_valence_band_eV": null, "below_conduction_band_eV": null}]}, "ground_state": {"method": "r²SCAN+rVV10", "program": "our DFT code", "energy_above_hull_meV_per_atom": 0, "magnetic_order": "none"}, "notes_on_the_results": {"notes": ["VASP then ran HSE06 on two of the defect's structures and on the perfect cell, with the atoms held. Those are the states that were stable in r²SCAN or might become so, and the hybrid hasn't tested any other charge. The valence-band top is the perfect cell's highest level, moved by r²SCAN's step from its k-point to the true top, and the gap of 1.8 eV is HSE06's by our DFT code.", "As the Fermi level rises through the gap, the defect's charge seems to go from 0 to −1, then −2. (0/−1) isn't settled: at a charge of 0, a further hole may well be held like the one before it, but this method can't show by how much. (−1/−2) isn't settled: at a charge of −1, the study in r²SCAN, with self-interaction taken out, traps its hole, and the hybrid binds it less than that study does, and by under 0.6 eV if at all, on a structure from that study. It isn't known whether the defect can turn positive.", "Counting from the valence-band top, the study from r²SCAN+rVV10's energies, in the same gap, has (0/−1) not settled; (−1/−2) at 0.33 eV. That study's energy at a charge of −1 isn't plain r²SCAN's, whose self-interaction tends to spread a carrier. The trapped hole's energy is taken from its orbital, as calculated in the same structure without that carrier.", "At a charge of −2, its 8 nearest Se (at first 3.23 to 3.64 Å away) move by under 0.05 Å on average, and its 3 nearest Cu (at first 3.71 to 3.88 Å away) move about 0.05 Å outwards.", "In HSE06 some of the charge is in a band at a charge of −1, so that state is left out.", "With self-interaction taken out, the study in r²SCAN traps a hole 0.33 eV from the valence-band top, at a charge of −1. Methods can differ by half an eV or more on such a carrier, even on one structure.", "These further numbers aren't settled. A state at a charge of −1 isn't counted, since some of the charge is in a band. If it is counted, then by HSE06's own states, at −1 and −2, (−1/−2) lies 0.20 eV above the valence-band top. The energy of so spread a hole depends on the cell. At its one k-point, the perfect crystal's highest filled level lies 0.19 eV below the valence-band top, and the hole gains up to 0.09 eV by exchange with itself."]}, "run_times": {"this_property": ["Our DFT code, r²SCAN single point, 2 runs (12 atoms): 16 s (144 k-points) and 19 s (48 k-points) on 4 vCPUs (AMD EPYC).", "Our DFT code, r²SCAN single point with band energies, 2 runs (12 atoms, 48 k-points): 17 s (bands at 8 k-points) and 29 s (bands at 52 k-points) on 4 vCPUs (AMD EPYC).", "Our DFT code, HSE06 single point with band energies (12 atoms, 81 k-points, bands at 2 k-points): 4.0 min on 16 vCPUs (AMD EPYC).", "Our DFT code, r²SCAN single point with band energies (12 atoms, 96 k-points, bands at 4 k-points): 18 s on 4 vCPUs (AMD EPYC).", "Our DFT code, r²SCAN DFPT Γ-point phonons, permittivity and Born charges with their ground state (12 atoms, 96 k-points, further k-points of its own for the field's response): 79 s on 16 vCPUs (AMD EPYC).", "pydefect, finite-size charge corrections, 16 runs: 2 to 4 s each on 4 vCPUs (AMD EPYC), summing to 46 s.", "Its runs, timed or not, include those on the perfect crystal, and the semilocal search for the defect's structures."]}}